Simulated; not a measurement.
{"formula": "Ba2TiS4", "space_group": "P2_1/m", "property": "surface energy and band edges", "of": {"face": "(0 1 0)", "termination": "S, with Ba2TiS2 at 1.73 Å beneath it as cut"}, "method": {"name": "r²SCAN+rVV10 on a slab, with HSE06 for the band edges that are marked so", "program": "dft", "known_error": "In our tests on ten faces, ionisation energies were on average 0.4 eV off in HSE06 and 0.8 in r²SCAN, and up to 1.1 and 1.7 too low (MgO), and seven faces' affinities 0.3 and 0.4 eV off on average, and up to 0.9 and 1.2; the surface energy is untested."}, "notes": ["The band edges are the crystal's own, and leave out the face's states in the gap.", "The cut shares one plane's atoms unevenly between the two sides, and a face that ends in a whole plane can have very different values.", "The cut breaks 13.9 Ba–S (3.17 to 3.55 Å) bonds per nm², for the two new faces together.", "The slab is bare and stoichiometric. A learned potential (PET-OMat) chose its cut and starting positions, from which r²SCAN+rVV10 relaxed it, with its middle held. A reconstruction may have been missed.", "The remaining notes are on the crystal's structure and ground state.", "The gap in r²SCAN+rVV10 is typically 20 to 30% too narrow, by our tests."], "values": {"surface_energy_J_per_m2": 0.46, "ionisation_energy_eV": 6.11, "electron_affinity_eV": 3.48, "ionisation_energy_hse06_eV": 6.45, "electron_affinity_hse06_eV": 3.15, "gap_at_face_eV": 2.46, "filled_surface_states_above_valence_top_eV": 0.17, "tensile_surface_stress_averaged_over_directions_N_per_m": 0.1, "outer_atoms_move_out_from_slab_middle_A": {"S": -0.1}}, "structure": {"cell": {"a": 6.809, "b": 6.763, "c": 8.972, "beta": 109.54}, "sites": [["Ba", "2e", 0.2054, 0.25, 0.0388], ["Ba", "2e", 0.299, 0.25, 0.5794], ["Ti", "2e", 0.791, 0.25, 0.2116], ["S", "2e", 0.5777, 0.25, 0.3582], ["S", "2e", 0.63, 0.25, 0.9462], ["S", "4f", -0.0097, 0.0059, 0.7241]], "relaxed_in": "r²SCAN+rVV10", "starting_structure": "a calculated one from the Alexandria database", "slab": {"atoms": 42, "thickness_A": 20.3, "surface_cell": {"a": 6.81, "b": 8.97, "gamma": 109.5}}}, "ground_state": {"method": "r²SCAN+rVV10", "program": "dft", "energy_above_hull_meV_per_atom": 0, "magnetic_order": "none"}, "run_times": {"this_property": ["The learned potential PET-OMat, first guess at the structure, which DFT may not use (14 atoms): 11 s on 4 vCPUs (AMD EPYC).", "The learned potential PET-OMat, screening and relaxations of candidate slabs, 3 runs (at most 128 atoms): from 32 s (1 face) to 14 min (14 faces) on 16 vCPUs (AMD EPYC), summing to 15 min.", "r²SCAN+rVV10 relaxation in a fixed cell, 6 runs (cell with vacuum): from 11 s (28 atoms, 9 k-points, 6 steps) to 40 s (42 atoms, 6 k-points, 6 steps) on 16 vCPUs, summing to 2.9 min.", "r²SCAN+rVV10 single point, 7 runs (cell with vacuum): from 5 s (28 atoms, 9 k-points) to 28 s (42 atoms, 9 k-points) on 16 vCPUs, summing to 2.0 min.", "r²SCAN+rVV10 single point, 5 runs: from 8 s (14 atoms, 3×3×3 k-mesh) to 23 s (28 atoms, 4 k-points, cell with vacuum) on 4 vCPUs (Intel Xeon), summing to 73 s.", "r²SCAN+rVV10 single point with band energies, 3 runs (42 atoms, 9 k-points, cell with vacuum): from 26 s (bands at 20 k-points) to 59 s (bands at 16 k-points) on 16 vCPUs, summing to 2.2 min.", "r²SCAN+rVV10 single point with band energies, 2 runs (14 atoms, bands at 1 k-point): 18 s (3×3×3 k-mesh) and 19 s (24 k-points) on 4 vCPUs (Intel Xeon).", "HSE06 single point with band energies (14 atoms, 24 k-points, bands at 3 k-points): 29 s on 16 vCPUs (Intel Xeon).", "HSE06 single point, 3 runs (28 atoms, 4 k-points, cell with vacuum): 32 to 58 s each on 16 vCPUs (Intel Xeon), summing to 2.5 min.", "Together these used 6.9 vCPU-hours.", "These runs were for 3 cuts of its faces together."]}}